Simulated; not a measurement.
{"formula": "Rb2KRhF6", "space_group": "I4/m", "property": "effective masses", "method": {"name": "r²SCAN without spin–orbit coupling or phonons, as the bare bands' conductivity masses, averaged over each edge's carriers at 300 K", "program": "The DFT code and BoltzTraP2 26.3.1"}, "notes": ["A carrier's mass is the harmonic mean over directions.", "The distance to the next band is the least at one k-point, among the states within 0.1 eV of the edge.", "Coordinates of k are in the reciprocal axes of the conventional cell.", "The remaining notes are on the crystal's structure and ground state.", "In our tests on compounds of Rh, Ir, Pd, Pt or Au with oxygen or a halogen, the gap in r²SCAN was typically 30 to 50% narrower than HSE06's, which may itself be too wide."], "caution": "Some of these results are doubtful; see the notes after them.", "values": {"electron_mass_mₑ": 4.3, "electron_masses_by_direction_mₑ": {"in the ab plane": 6.4, "along c": 2.6}, "electron_density_of_states_mass_mₑ": 6.0, "effective_density_of_conduction_states_at_300_K_per_cm3": 3.6e+20, "conduction_bottom_at": "zone-boundary point k = (0, 0, 1)", "distance_to_the_next_conduction_band_eV": 0.04, "hole_mass_mₑ": 31, "hole_masses_by_direction_mₑ": {"in the ab plane": 28, "along c": 36}, "hole_density_of_states_mass_mₑ": 38, "effective_density_of_valence_states_at_300_K_per_cm3": 5.9e+21, "valence_top_at": "zone-boundary point k = (0.5, 0.5, 0.5)", "distance_to_the_next_valence_band_eV": 0.0}, "structure": {"cell": {"a": 6.253, "c": 8.983}, "sites": [["Rb", "4d", 0, 0.5, 0.25], ["K", "2a", 0, 0, 0], ["Rh", "2b", 0, 0, 0.5], ["F", "4e", 0, 0, 0.2789], ["F", "8h", 0.2371, 0.3225, 0]], "relaxed_in": "r²SCAN", "starting_structure": "a calculated one from the Alexandria database"}, "ground_state": {"method": "r²SCAN", "program": "dft", "energy_above_hull_meV_per_atom": 0, "magnetic_order": "none"}, "notes_on_the_results": {"on_the_method": {"known_error": "We have no test on bands as narrow as its electrons' and holes', whose masses depend strongly on the functional, and whose real carriers often hop as small polarons."}}, "run_times": {"this_property": ["r²SCAN single point with band energies, 3 runs (10 atoms, 4×4×4 k-mesh): from 5 s (bands at 1 k-point) to 8 s (bands at 49 k-points) on 4 vCPUs (Intel Xeon), summing to 21 s.", "r²SCAN single point with band energies, 3 runs (10 atoms, 4×4×4 k-mesh): from 10 s (bands at 280 k-points) to 15 s (bands at 320 k-points) on 16 vCPUs (Intel Xeon), summing to 39 s.", "BoltzTraP2, band interpolation and Boltzmann transport (10 atoms, 5 bands, 341 irreducible k-points): 7 s on 4 vCPUs (AMD EPYC).", "Together these used 12 vCPU-minutes."]}}